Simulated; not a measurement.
{"formula": "BaV2O6", "space_group": "C222", "property": "barrier to an ion's migration", "of": {"ion": "Ba", "charge": 2, "mechanism": "vacancy", "path": "the easiest"}, "method": {"name": "r²SCAN in a supercell, on paths from nudged elastic bands in the learned potential PET-MAD", "program": "The DFT code, with UPET 0.3.1 and ASE 3.30 for the paths", "known_error": "For doubly charged ions in crystals without moments we have compared only four barriers with measurements, which plain r²SCAN missed by 0.1 to 0.3 eV, three of them too low."}, "notes": ["The barrier is the least energy, above the lowest form of one isolated vacancy, at which the hops that were found join into an endless path. The energy to make the vacancy, its binding to other defects, and zero-point motion are left out.", "The supercell has 108 atoms and repeats every 11.6 Å, with the crystal's lattice held. The vacancy is made by removing Ba²⁺, against a uniform background charge, so no polaron goes with it.", "The potential's own figures and the size corrections come from structures that the learned potential PET-MAD relaxed and DFT didn't. The potential was trained on r²SCAN, and has no notion of charge.", "Each energy has its own size correction, for the strain between the defect and its periodic copies, which the potential finds in a cell of 324 atoms. By a sum over point charges, the charge's interaction with its copies makes the barrier too high by about 0.5 eV divided by the static permittivity, which wasn't calculated.", "An element's sites are numbered in the order in which the structure lists them.", "The search follows a limited number of forms and hops, and can miss a lower path.", "Fixed settings of the search for hops, unless a run says otherwise: BFGS relaxes the defect's forms to 0.015 eV/Å or for 150 steps, whichever comes first. Each hop is first relaxed halfway along, in up to 5 of the roomiest ways past the atoms in between. Only hops that may bear on a barrier, and a few more, get a band, by one of those ways. Another way gets one only if its middle lies below that band's top, so a lower way can be missed. A band starts with 5 to 9 images between its ends, and has springs of 1 eV/Å² and the improved tangent. FIRE moves it to 0.3 eV/Å or for 25 steps, and then, with its top image climbing and looser limits for the others, to 0.04 eV/Å or for 80 steps. A band that passes a resting place is split there. A top image that hasn't settled is then moved on its own, by BFGS. A hop is given up if its ends relax to other places, if over 0.12 eV/Å is left on its top image, or if an atom jumps over 2.2 Å between images. In a larger cell BFGS relaxes each form and saddle to 0.01 eV/Å or for 110 steps, with a saddle kept from moving along its band. Any band still running 120 minutes into the search is stopped, and so is any relaxation at 180 minutes.", "Fixed settings of DFT's correction of a hop: it takes up to 10 quasi-Newton steps, which start from the potential's force constants and move no atom over 0.2 Å. They end once the next is predicted to change the energy by under 0.02 eV, or 0.06 after the last that is allowed, and that change is added. A saddle whose first forces reach 0.15 eV/Å (rms) is also tested by a step off it, if any step is left.", "The remaining notes are on the crystal's structure and ground state.", "In our tests on thirteen oxides of pentavalent V, the gap in r²SCAN was from 13% narrower than the measured one to 30% wider, and more often wider."], "caution": "The crystal's structure or ground state is in some doubt; see the notes after the results.", "values": {"barrier_eV": 1.74, "path_crosses_the_crystal": "along c", "hops_calculated_in_DFT": [{"between": "Ba1 and Ba2", "length_Å": 4.47, "direction": "in the bc plane", "saddle_above_the_lowest_form_eV": 1.74}], "neighbours_of_the_moving_ion": {"at_the_limiting_saddle": "5 O at 2.50 to 2.89 Å, 2 more O at 2.93 to 3.11 Å and 3 V at 3.31 to 3.50 Å", "nearest_other_atom_there": "V at 3.94 Å", "nearest_O_when_it_is_on_its_lattice_site": "10 at 2.74 to 2.98 Å"}, "size_correction_in_the_barrier_eV": -0.09, "by_the_learned_potential_alone": {"barrier_eV": 1.75, "energies_along_the_limiting_hop_without_size_correction_eV": [0.0, 0.2, 0.8, 1.62, 1.83, 1.8, 1.45, 1.14, 1.01], "limiting_hop_bows_by_Å": 0.7}}, "structure": {"cell": {"a": 8.479, "b": 12.667, "c": 7.929}, "sites": [["Ba", "2a", 0, 0, 0], ["Ba", "4h", 0, 0.1638, 0.5], ["V", "4k", 0.25, 0.25, 0.9346], ["V", "8l", 0.176, 0.4265, 0.2599], ["O", "4j", 0, 0.5, 0.2464], ["O", "8l", 0.094, 0.2257, 0.8178], ["O", "8l", 0.1671, 0.001, 0.7005], ["O", "8l", 0.1686, 0.3402, 0.4124], ["O", "8l", 0.2244, 0.3668, 0.0615]], "relaxed_in": "r²SCAN", "starting_structure": "a calculated one from the Materials Project"}, "ground_state": {"method": "r²SCAN", "program": "dft", "energy_above_hull_meV_per_atom": 0, "magnetic_order": "none"}, "notes_on_the_results": {"notes": ["As the potential relaxes it, without DFT, the vacancy is lowest at Ba1. It is 0.99 eV higher at Ba2.", "On the potential's vacancy and saddle, r²SCAN found forces of 0.07 eV/Å (rms). Relaxing them in r²SCAN moved atoms by up to 0.08 Å. That took 1 step for the vacancy and 1 step for the saddle.", "Of 3 candidate hops, the potential has a finished band for 1. Those with no finished band include one from Ba2 to Ba2, of 4.77 Å in the ab plane, whose roughly relaxed middle lies at 2.47 eV.", "Joining hops into one network in all three directions takes 2.01 eV, by a calculation that rests partly on structures which only the potential PET-OMat relaxed.", "In the supercell the potential has 1.83 eV for the saddle that limits its own easiest path, and on the same structures, with no atom moved, a second potential, PET-OMat, has 1.92 eV.", "The remaining notes are on the crystal's structure and ground state.", "Only estimates put some other structures of this formula higher, so one may still be lower. They rest partly on a stored DFT result in the DFT code's r²SCAN+rVV10, shifted by a fit to the scale of the DFT code's r²SCAN, and partly on a structure that a learned potential relaxed, and DFT didn't."]}, "run_times": {"this_property": ["The learned potential PET-MAD, relaxations and nudged elastic bands for a vacancy's hops, then single points of the smaller cell in PET-OMat (107 atoms, at least 1 path, minima and saddles relaxed again with 323 atoms): 4.6 min on 16 vCPUs (Intel Xeon).", "The learned potential PET-MAD, finite-difference Hessian to precondition DFT's steps, 2 runs (107 atoms): 2.2 to 2.3 min each on 4 vCPUs (AMD EPYC).", "r²SCAN single point, 4 runs (107 atoms, 1 k-point, charged cell): 16 to 18 s each on 16 vCPUs (AMD EPYC), summing to 68 s.", "Together these used 1.8 vCPU-hours."]}}